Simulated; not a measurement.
{"material": "amorphous Hf₆₀Zr₃₃Sr₇ oxide", "nominal_atomic_percent": {"Hf": 20.48, "O": 65.87, "Sr": 2.39, "Zr": 11.26}, "how_its_cells_were_made": "The learned potential PET-MAD-S 1.6 cooled 6 melts of about 98 atoms (starting temperature 4400 to 4500 K) at 97 to 300 K/ps, with its pressure corrected to DFT's, to 45% of their starting temperature, and then to 300 K in a few ps. VASP, in r²SCAN+rVV10 without spin, then relaxed each glass's atoms and volume at 0 K. Springs kept the hot anions from pairing. So fast a quench leaves more disorder than a real glass has, and the composition may really crystallise or unmix.", "cell": "Number 3 of 6. One cell's values scatter about the glass's.", "atoms_in_the_cell": {"Hf": 20, "O": 64, "Sr": 2, "Zr": 11}, "structure": {"method": "A learned potential's quench, last relaxed in r²SCAN+rVV10 by our DFT code.", "cubic_cell_side_angstrom": 10.737, "positions_angstrom": {"Hf": [[0.78, 5.18, 0.3], [9.86, 1.0, 5.84], [4.85, 8.94, 6.08], [9.18, 7.42, 9.78], [10.1, 4.49, 7.66], [7.79, 1.92, 8.27], [3.24, 3.51, 9.59], [6.52, 5.01, 9.39], [0.46, 1.67, 9.15], [6.34, 10.1, 0.27], [8.51, 9.12, 6.96], [4.7, 0.86, 8.53], [7.39, 6.35, 6.16], [3.97, 2.71, 3.25], [1.14, 9.02, 8.61], [7.85, 5.76, 1.68], [2.67, 0.19, 0.76], [0.51, 8.08, 1.82], [5.07, 5.68, 4.14], [7.94, 9.04, 3.45]], "O": [[2.06, 9.48, 2.11], [5.17, 2.72, 1.64], [0.65, 0.76, 0.32], [10.37, 2.48, 7.42], [3.2, 1.48, 9.88], [1.06, 0.21, 7.96], [4.85, 6.07, 10.06], [7.21, 4.03, 0.26], [5.88, 1.81, 7.12], [5.2, 9.67, 9.39], [6.52, 9.88, 6.74], [9.3, 1.43, 9.78], [0.64, 7.6, 3.77], [8.35, 0.05, 4.67], [4.29, 8.07, 0.85], [3.88, 10.51, 7.05], [3.28, 9.4, 4.72], [7.76, 0.63, 1.23], [8.11, 9.26, 10.28], [5.92, 9.68, 4.26], [5.16, 3.69, 4.86], [3.32, 2.28, 7.41], [8.01, 2.19, 6.1], [10.04, 2.68, 4.58], [8.16, 8.04, 5.3], [3.22, 4.8, 8.09], [8.93, 4.96, 6.11], [9.97, 6.59, 0.89], [4.61, 10.64, 1.31], [2.83, 4.6, 0.37], [2.63, 9.58, 9.89], [6.11, 5.14, 7.3], [10.2, 9.62, 5.87], [4.01, 7.21, 3.2], [1.84, 6.68, 1.29], [1.66, 8.3, 6.71], [7.1, 5.31, 4.41], [2.43, 2.8, 4.69], [1.04, 0.49, 4.91], [6.51, 8.98, 1.97], [5.67, 7.18, 5.39], [8.41, 3.95, 2.5], [9.72, 9.66, 2.28], [0.82, 5.37, 6.6], [5.88, 5.73, 2.13], [6.49, 1.07, 9.64], [7.89, 7.28, 7.93], [2.66, 1.67, 2.12], [4.23, 7.69, 7.54], [1.07, 3.55, 9.49], [8.81, 0.31, 7.52], [0.42, 4.13, 1.82], [2.11, 7.19, 9.06], [10.74, 8.86, 10.57], [10.24, 5.72, 9.26], [7.54, 6.48, 10.5], [8.39, 7.24, 2.82], [6.99, 2.13, 3.66], [3.56, 5.53, 5.65], [5.19, 3.39, 9.06], [10.0, 8.5, 8.24], [4.48, 1.15, 4.58], [3.56, 4.7, 2.96], [8.18, 3.87, 8.51]], "Sr": [[0.42, 1.9, 2.68], [1.33, 5.01, 4.1]], "Zr": [[8.22, 3.58, 4.56], [6.5, 0.87, 5.24], [3.97, 6.07, 1.33], [1.18, 9.1, 4.94], [2.82, 1.13, 5.75], [9.48, 10.5, 0.39], [4.44, 9.11, 2.78], [4.6, 3.88, 6.79], [7.07, 2.55, 1.6], [2.47, 6.38, 7.14], [4.01, 7.99, 9.56]]}}, "density": {"method": "The volume that VASP's r²SCAN+rVV10 gave after the learned potential's quench.", "known_error": "It was 4% from the measured density (root mean square) in 45 oxide glasses and dense films.", "g_per_cm3": 7.74}, "thermal_conductivity": {"method": "Calculated by the harmonic theory of Allen and Feldman, in r²SCAN+rVV10 without spin, by our plane-wave PAW DFT code. That relaxed the cell's atoms again at its volume, to 0.003 eV/Å, and found its force constants by perturbation theory, at 500 eV and Γ. They were interpolated to 4×4×4 wavevectors, with the long-ranged forces of the Born charges. A mode's diffusivity sums its couplings to the others by the heat flux, and we gave that sum's delta function a Gaussian's standard deviation of 1.1 meV, which is four spacings of the lower half of the modes. The modes have Bose–Einstein statistics, and the structure is frozen at every temperature. Anharmonicity, the long free paths of sound waves, any electrons' heat and a film's interfaces are left out.", "known_error": "It usually reads low, and it failed its check on films. For about 55 bulk oxide glasses at room temperature, it gave a median 0.8 of the measured value, and 0.65 to 1.1 for eight in ten. About a quarter of those were measured as diffusivities, which we multiplied by our own heat capacities. For 19 oxide and nitride films the median was 0.8 too, but that range was 0.5 to 1.6, and it predicted the changes between one laboratory's films no better than assuming none. In–Zn and In–Ga–Zn oxides read 0.45 to 0.75, and no oxide of Hf or Zr could be checked. Other temperatures are nearly unchecked, and the cold values can be much lower still, as Si₃N₄'s was at 100 K.", "at_300_k_w_per_m_k": 0.837, "along_x_y_and_z_at_300_k_w_per_m_k": [0.791, 0.863, 0.859], "by_temperature_w_per_m_k": {"100 K": 0.411, "150 K": 0.572, "200 K": 0.692, "250 K": 0.777, "300 K": 0.837, "400 K": 0.912, "500 K": 0.952, "600 K": 0.977}}, "dielectric_response": {"method": "Perturbation theory in r²SCAN+rVV10 by our DFT code, on a shifted 2×2×2 mesh, with the ions' part from the harmonic modes at Γ. One soft mode can dominate that part in a cell.", "known_error": "These weren't themselves checked against measurements. In 356 oxide cells both constants were a median 2% above those of a method in VASP, whose static constant erred by about 25% against measured oxides. That one was 1.6 to 1.8 times too high for five of nine films with much La or Zr, and only 0.4 to 0.6 of the four highest measured constants, those of Nb₂O₅, SrTa₂O₆, LaLuO₃ and a bismuth borate.", "electronic_dielectric_constant": 4.36, "static_dielectric_constant": 20.4, "mean_born_charges_e": {"Hf": 5.06, "O": -2.52, "Sr": 2.75, "Zr": 4.98}}, "notes_on_the_results": {"remarks": ["1 of the 6 melts showed Bragg peaks at first, and ended amorphous only when cooled again, faster."]}, "run_times": ["r²SCAN+rVV10 relaxation, perturbation theory with a field and Allen–Feldman sums in our DFT code (97 atoms): 673 s on 16 vCPUs (AMD EPYC)."]}